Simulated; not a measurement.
{"formula": "BaGeTeO6", "space_group": "P-6c2", "property": "point defect", "of": {"defect": "O vacancy"}, "method": {"name": "r²SCAN supercell at one k-point, searched from several starting structures in PBEsol, corrected for its size, and set against HSE06's band edges", "program": "VASP 6.6.1, with our DFT code for the band edges and the permittivity, and pydefect 0.10.1 for the correction", "known_error": "Seven anion vacancies' levels were 0.6 eV from measured ones on average; formation energies were 0.5 eV off for Schottky and Frenkel pairs, nearly all in halides, and a like calculation of neutral oxygen vacancies was 0.8 eV off."}, "notes": ["Charges from +2 to 0 were calculated, in a supercell of 72 atoms whose images lie 10.2 Å apart. There, at one mean-value k-point, away from Γ, VASP relaxed six defect structures with PBEsol, and then, with r²SCAN, the best at each charge that the defect held. A relaxation stops, often at its first step in the second functional, once it is predicted to gain under 4 meV more in the first or 8 meV in the second, and that gain is counted. One that runs out of steps may have up to 50 meV left. The size correction (after Kumagai and Oba) uses a static permittivity of 7.7 to 9.7 by axis.", "The remaining notes are on the crystal's structure and ground state.", "The gap in r²SCAN is typically 20 to 30% too narrow, by our tests."], "caution": "Some of these results are doubtful; see the notes after them.", "structure": {"cell": {"a": 5.109, "c": 11.669}, "sites": [["Ba", "2b", 0, 0, 0.25], ["Ge", "2c", "1/3", "2/3", 0], ["Te", "2e", "2/3", "1/3", 0], ["O", "12l", 0.0039, 0.3885, 0.093]], "relaxed_in": "r²SCAN", "starting_structure": "a calculated one from the Open Quantum Materials Database"}, "values": {"host_band_gap_eV": 4.95, "stable_charges": [2, 1, 0], "further_charges_may_be_stable": true, "transition_levels": [{"charges": "+2/+1", "above_valence_band_eV": 2.16, "below_conduction_band_eV": 2.79}, {"charges": "+1/0", "above_valence_band_eV": 2.33, "below_conduction_band_eV": 2.62}], "formation_energy_with_fermi_level_at_valence_band_top_eV": {"+2": -2.98, "+1": -0.82, "0": 1.51}, "formation_energy_with_fermi_level_in_mid_gap_eV": 1.51, "growth_for_these_energies": {"favours_the_defect": "most", "chemical_potentials_from_elements_at_0_K_eV": {"O": -1.56}, "in_equilibrium_with": ["solid BaGe₄O₉ from the Materials Project", "solid Ba₃Te₄O₁₁ from the Materials Project"]}, "opposite_growth": {"chemical_potentials_from_elements_at_0_K_eV": {"O": -1.1}, "in_equilibrium_with": ["O₂ gas at 1000 K and 1 bar"], "adds_to_formation_energy_eV": 0.46}, "unpaired_electrons": {"+2": 0, "+1": 1, "0": 0}, "capture_of_a_carrier": {"charge_before": 1, "captures": "electron", "zero_phonon_line_eV": 2.62, "relaxation_energy_eV": 1.4, "mean_phonon_energy_meV": 54, "huang_rhys_factor": 25.9, "classical_barrier_to_nonradiative_capture_eV": 0.27, "emission_peak_if_radiative_eV": 1.22, "emission_width_at_300_K_eV": 0.73}}, "ground_state": {"method": "r²SCAN", "program": "our DFT code", "energy_above_hull_meV_per_atom": 0, "magnetic_order": "none"}, "notes_on_the_results": {"notes": ["Aligned by the mean electrostatic potential, HSE06's valence-band top lies 0.79 eV below r²SCAN's, and its conduction-band bottom 0.33 eV above r²SCAN's, whose gap is 3.82 eV with the supercell's settings. These values leave out spin–orbit coupling, which hardly changes the ground state's gap. Unless it is said below, a deep level stays put while those edges move, so its depth changes by that edge's shift.", "At a charge of +2, its nearest Ge (at first 1.91 Å away) moves about 0.3 Å outwards, and its nearest Te (at first 1.93 Å away) moves about 0.3 Å outwards. At a charge of +1, with one unpaired electron and 91% of the atoms' spin on four O and one Te, its nearest Ge (at first 1.91 Å away) moves about 0.35 Å outwards, and its nearest Te (at first 1.93 Å away) moves by under 0.05 Å on average. At a charge of 0, its nearest Ge (at first 1.91 Å away) moves about 0.4 Å outwards, and its nearest Te (at first 1.93 Å away) moves about 0.25 Å inwards.", "At a charge of +1 the defect can capture an electron from the conduction-band bottom, which frees 2.62 eV. The atoms then move, by 3.9 amu^½ Å in mass-weighted distance, and give 1.40 eV to phonons, so the emission peaks at 1.22 eV. Of that relaxation, 0.38 eV is the correction for the cell's size, mostly for the ions' polarisation beyond it. The motion and its forces are only those within the cell. By the forces that set off that motion, the phonons' mean energy is 54 meV, and so the Huang–Rhys factor is 26. That makes the band 0.65 eV wide at half its height in the cold, and 0.73 eV at 300 K. The two states' parabolas cross 0.27 eV up, which is the classical barrier to capture without light. Any error in HSE06's gap passes into these energies. Stiff modes rule the phonons' mean energy, so the Huang–Rhys factor is a lower bound. The electron is taken from its band's edge, though by this method it first traps itself in this crystal, by 0.46 eV, which would lower the zero-phonon line by as much. In our tests in GaN, this method's emission peaks were 0.15 to 0.9 eV too low.", "No run was made at a negative charge, since the search stops where PBEsol shows no level of the defect's own for more electrons, so such a state isn't ruled out.", "O₂ is taken as no richer than at 1000 K and 1 bar, and all else is at 0 K. With the Fermi level less than 1.49 eV above the valence-band top its energy is below zero, so it would form until it had pushed the Fermi level back.", "The charge +1 is stable by only 0.08 eV, which is within this method's error, so it may not be stable at all. HSE06 often makes so wide a gap too narrow, by a few tenths of an eV or, in the widest, by over 2 eV, so levels may lie further from one edge or both than is given, and one just inside the true gap may be missed. The edges' error also passes into the formation energies of charged states, and of those with a shallow or localised carrier."]}, "run_times": {"this_property": ["Our DFT code, r²SCAN single point (18 atoms, 50 k-points): 15 s on 4 vCPUs (AMD EPYC).", "Our DFT code, HSE06 single point with band energies (18 atoms, 32 k-points, bands at 1 k-point): 45 s on 16 vCPUs (AMD EPYC).", "Our DFT code, r²SCAN single point with band energies (18 atoms, 108 k-points, bands at 4 k-points): 20 s on 4 vCPUs (AMD EPYC).", "Our DFT code, r²SCAN DFPT Γ-point phonons, permittivity and Born charges with their ground state (18 atoms, 50 k-points, further k-points of its own for the field's response): 74 s on 16 vCPUs (Intel Xeon).", "pydefect, finite-size charge corrections, 7 runs: 2 s each on 4 vCPUs, summing to 14 s.", "Its runs, timed or not, include those on the perfect crystal, and any on an element, but not those behind its hull of competing phases."]}}